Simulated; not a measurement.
{"formula": "Sr2YSbO6", "space_group": "R-3", "property": "orbital make-up of the electronic states", "method": {"name": "r²SCAN, with Löwdin's projections of the states", "program": "our DFT code", "known_error": "In our tests on 61 crystals, our DFT code and VASP agreed within 0.05 eV on a centre and 1 point on a share nine times in ten, but another choice of orbitals often changes a share by 10 to 60% of itself, and typically moves a centre by 0.1 eV, or by 0.3 for an early metal's d and 0.7 for a metal's p."}, "notes": ["Our DFT code projects the states on free atoms' orbitals, made orthogonal by Löwdin's method, and our own script averages over energy, so counts and shares are approximate.", "A shell's centre is the mean energy of the middle 80% of its filled states, over all its element's atoms, and its marks are the means around their 10% and 90% points. Its count includes its share of the bonds, so a formally empty shell has one too.", "What a shell has below the lowest energy that is counted, as in the 2s bands of N, O and F, is left out, so its count can be short.", "Energies are from the valence-band top, and states are counted down to −12 eV, or −17 for Sb 5s. A shell may have gaps between its marks, so its centre is a mean and needn't be a level. Weight in a distant band can pull a mark far out, and the centre too.", "The shares of the highest filled and the lowest empty state are means over any states that are degenerate with them. Those within 0.3 eV can differ, since a flatter band nearby can outweigh that state.", "The empty d shell of Sr is projected on for the shares, and not for the counts.", "The d shells of Sr and Y are wide enough to take in part of the neighbours' states, so their weight in the filled states can be too high.", "These states are calculated without spin–orbit coupling, which would split Sb 5p.", "The remaining notes are on the crystal's structure and ground state.", "The gap in r²SCAN is typically 20 to 30% too narrow, by our tests."], "caution": "Some of these results are doubtful; see the notes after them.", "values": {"filled_shells": {"Y 4d": {"electrons_per_atom": 1.3, "centre_eV": -2.23, "lower_mark_eV": -4.4, "upper_mark_eV": -1.0}, "Sb 5s": {"electrons_per_atom": 0.7, "centre_eV": -7.06, "lower_mark_eV": -7.9, "upper_mark_eV": -6.9}, "Sb 5p": {"electrons_per_atom": 1.1, "centre_eV": -3.9, "lower_mark_eV": -4.2, "upper_mark_eV": -3.4}, "O 2p": {"electrons_per_atom": 5.1, "centre_eV": -1.57, "lower_mark_eV": -4.0, "upper_mark_eV": -0.3}}, "shares_within_0.3_eV_of_the_valence_band_top_percent": {"O 2p": 95, "Sr 4d": 3, "the rest": 2}, "shares_within_0.3_eV_of_the_conduction_band_bottom_percent": {"Sb 5s": 19, "O 2p": 19, "Y 4d": 3, "Sr 4d": 1, "the rest": 58}, "shares_of_the_highest_filled_state_percent": {"O 2p": 96, "Sr 4d": 2, "Y 4d": 1, "the rest": 1}, "shares_of_the_lowest_empty_state_percent": {"Sb 5s": 16, "O 2p": 15, "the rest": 69}}, "structure": {"cell": {"a": 5.874, "c": 14.157}, "sites": [["Sr", "6c", 0, 0, 0.254], ["Y", "3a", 0, 0, 0], ["Sb", "3b", 0, 0, 0.5], ["O", "18f", 0.0233, 0.4427, 0.2471]], "relaxed_in": "r²SCAN", "starting_structure": "a calculated one from the Alexandria database"}, "ground_state": {"method": "r²SCAN", "program": "our DFT code", "energy_above_hull_meV_per_atom": 7, "magnetic_order": "none"}, "notes_on_the_results": {"notes": ["The rest of the states lies in shells that aren't named, such as most elements' outer s, or in no orbital, as between the atoms. At the conduction-band bottom it is so large that the named shells are a poor description. Most metals' empty p shells aren't projected on, so their neighbours' counts and shares take in part of that weight.", "The remaining notes are on the crystal's structure and ground state.", "The crystal lies 7 meV per atom above another structure of this formula, one from the Materials Project in space group P2_1/c."]}, "run_times": {"this_property": ["Our DFT code, r²SCAN single point with density of states, 2 runs (10 atoms, 6×6×6 k-mesh, 12×12×12 k-mesh for the density of states): 12 to 18 s each on 16 vCPUs (AMD EPYC).", "Of these, the runs added for the analysis of the shells (methods run: r²SCAN) used 4.8 vCPU-minutes.", "Of these, the runs added for the analysis of the band edges (methods run: r²SCAN) used 3.2 vCPU-minutes.", "A calculation may also rest on runs that weren't added for it."]}}